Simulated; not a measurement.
{"formula": "WCoRu2", "space_group": "P4/mmm", "property": "plasma frequency and Fermi velocity", "method": {"name": "r²SCAN", "program": "The DFT code and BoltzTraP2 26.3.1", "known_error": "In our tests on 28 metals, its plasma frequencies missed the measured ones by 13% in the median and were mostly too high, most of all in the magnets Fe and FeSn, at 1.7 and 2.6 times the measured."}, "notes": ["The sums over the Fermi surface are at 300 K, without spin–orbit coupling, averaged over magnetic domains. The plasma frequency is Drude's, unscreened. All electrons are taken to have one mean free path λ, which isn't calculated. Correlations that make electrons heavier are left out.", "These are the figures of the magnetic order that is given, and can change much with that order.", "The remaining notes are on the crystal's structure and ground state.", "r²SCAN puts the magnetic metals Cr, Fe and Co too low in energy beside many of their compounds, so one that has been made can seem unstable, most of all where that element is among its competing phases.", "r²SCAN can give a metal moments that are too large, or that the real one lacks, and can choose the wrong order."], "caution": "Some of these results are doubtful; see the notes after them.", "values": {"plasma_frequency_eV": 5.04, "rms_fermi_velocity_1e5_m_per_s": 4.1, "resistivity_times_mean_free_path_1e-16_ohm_m2": 8.66, "lowest_plasma_frequency_eV": 4.8, "highest_plasma_frequency_eV": 5.48, "resistivity_times_mean_free_path_along_best_axis_1e-16_ohm_m2": 7.52, "resistivity_times_mean_free_path_along_worst_axis_1e-16_ohm_m2": 9.38}, "structure": {"cell": {"a": 3.78, "c": 3.721}, "sites": [["W", "1a", 0, 0, 0], ["Co", "1c", 0.5, 0.5, 0], ["Ru", "2e", 0, 0.5, 0.5]], "relaxed_in": "r²SCAN", "starting_structure": "a calculated one from the Alexandria database"}, "ground_state": {"method": "r²SCAN", "program": "dft", "energy_above_hull_meV_per_atom": 86, "magnetic_order": "antiferromagnetic", "kind_of_order_is_decided_in_this_method": false}, "notes_on_the_results": {"notes": ["The plasma frequency is 4.80 eV in the ab plane and 5.48 along c, with a root mean square of 5.04. On their own k-mesh, these sums have 0.77 states per eV and atom at the Fermi level.", "The resistivity times λ is 9.38 × 10⁻¹⁶ Ω m² in the ab plane and 7.52 along c, with a harmonic mean of 8.66.", "A check of the slopes at some points suggests that the interpolation makes the plasma frequency about 3% too low.", "The remaining notes are on the crystal's structure and ground state.", "The magnetic order is undecided, since the lowest states are too close to rank with confidence.", "In its magnetic order, a distortion strains the crystal by up to 0.3%, which is averaged out in the structure that is given."]}, "run_times": {"this_property": ["r²SCAN single point with band energies, 50 runs (8 atoms, 2,000 k-points, spin-polarised): from 29 s (bands at 567 k-points) to 2.5 min (bands at 583 k-points) on 16 vCPUs, summing to 37 min.", "BoltzTraP2, band interpolation and Boltzmann transport, 4 runs (8 atoms): from 11 s (20 bands, 125 irreducible k-points) to 63 s (24 bands, 2,119 irreducible k-points) on 4 vCPUs (AMD EPYC), summing to 1.8 min.", "BoltzTraP2, band interpolation and Boltzmann transport, 2 runs (8 atoms, 24 bands): 2.0 min (5,670 irreducible k-points) and 19 min (15,750 irreducible k-points) on 32 vCPUs.", "Together these used 21 vCPU-hours."]}}